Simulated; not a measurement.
{"formula": "CdIn4P4Se", "space_group": "R3m", "property": "point defect", "of": {"defect": "In vacancy", "site": ["In", "3a", 0, 0, 0.5945]}, "method": {"name": "r²SCAN+rVV10 supercell at one k-point, searched from several starting structures in PBEsol, corrected for its size, and set against HSE06's band edges", "program": "VASP 6.6.1, with our DFT code for the band edges and the permittivity, and pydefect 0.10.1 for the correction", "known_error": "This sort of defect wasn't checked systematically, but donors' levels deeper than 0.1 eV were 0.4 eV from measured ones on average, and anion vacancies' 0.6 eV, and localised holes were up to 0.8 eV too deep; formation energies were 0.5 eV off for Schottky and Frenkel pairs, nearly all in halides, and a like calculation of neutral oxygen vacancies was 0.8 eV off."}, "notes": ["Charges from +1 to −3 were calculated, in a supercell of 70 atoms whose images lie 11.1 Å apart. There, at one mean-value k-point, away from Γ, VASP relaxed 30 defect structures with PBEsol, and then, with r²SCAN+rVV10, the best at each charge that the defect held. A relaxation stops, often at its first step in the second functional, once it is predicted to gain under 4 meV more in the first or 8 meV in the second, and that gain is counted. One that runs out of steps may have up to 50 meV left. The size correction (after Kumagai and Oba) uses a static permittivity of 12.1 to 12.2 by axis. Of three sites it is on the one that is lowest at a charge of −3, by 0.44 and 0.95 eV in PBEsol. Its other charges were started only there, and on another site its levels may differ. Of the four sites that In has, only three were calculated.", "At a charge of −1 or above, the vacancy's holes can bond the anions around it in many ways. So further starting structures brought those anions together, or moved one towards the empty site. The most promising new structures, if any, were also relaxed in r²SCAN+rVV10, and count where it finds them clearly lower. A still lower one isn't ruled out."], "caution": "Some of these results are doubtful; see the notes after them.", "structure": {"cell": {"a": 4.178, "c": 51.618}, "sites": [["Cd", "3a", 0, 0, 0], ["In", "3a", 0, 0, 0.1957], ["In", "3a", 0, 0, 0.3977], ["In", "3a", 0, 0, 0.5945], ["In", "3a", 0, 0, 0.7967], ["P", "3a", 0, 0, 0.0484], ["P", "3a", 0, 0, 0.2455], ["P", "3a", 0, 0, 0.4475], ["P", "3a", 0, 0, 0.8464], ["Se", "3a", 0, 0, 0.645]], "relaxed_in": "r²SCAN+rVV10", "starting_structure": "a calculated one, made by putting other elements into a structure from the Materials Project or the Crystallography Open Database and relaxing it with the learned potential PET-OMat"}, "values": {"host_band_gap_eV": 1.25, "stable_charges": null, "transition_levels": [{"charges": "-1/-2", "above_valence_band_eV": null, "below_conduction_band_eV": null}, {"charges": "-2/-3", "above_valence_band_eV": 0.97, "below_conduction_band_eV": 0.28, "kind": "hole localised at the defect"}], "formation_energy_with_fermi_level_at_valence_band_top_eV": {"-1": null, "-2": 4.25, "-3": 5.22}, "formation_energy_with_fermi_level_in_mid_gap_eV": 3.0, "growth_for_these_energies": {"favours_the_defect": "most", "chemical_potentials_from_elements_at_0_K_eV": {"In": -0.7}, "in_equilibrium_with": ["the phases into which the crystal would decompose, in its place", "elemental P", "solid InP from the Materials Project"]}, "opposite_growth": {"chemical_potentials_from_elements_at_0_K_eV": {"In": 0.0}, "in_equilibrium_with": ["the phases into which the crystal would decompose, in its place", "elemental In"], "adds_to_formation_energy_eV": 0.7}, "unpaired_electrons": {"-2": 1, "-3": 0}}, "ground_state": {"method": "r²SCAN+rVV10", "program": "our DFT code", "energy_above_hull_meV_per_atom": 11, "magnetic_order": "none"}, "notes_on_the_results": {"notes": ["Aligned by the mean electrostatic potential, HSE06's valence-band top lies 0.22 eV below r²SCAN+rVV10's, and its conduction-band bottom 0.13 eV above r²SCAN+rVV10's, whose gap is 0.89 eV with the supercell's settings. Unless it is said below, a deep level stays put while those edges move, so its depth changes by that edge's shift.", "The level (−1/−2) isn't given: a further hole may well be held like the one before it, but this method can't show how deeply. At the level (−2/−3) the hole is localised on a single P (one with 3 In neighbours). Its energy is taken from the orbital that it empties, in the distorted cell with that orbital filled, since r²SCAN would spread it out, and moves with the valence-band top from r²SCAN to HSE06. In our tests holes that spread this far over their neighbours came out 0.2 to 0.3 eV too deep in a cell of the usual size.", "At a charge of −3, its 3 nearest P (at first 2.54 Å away) move about 0.3 Å inwards, and its nearest Se (at first 2.61 Å away) moves about 0.25 Å inwards. At a charge of +1, one P atom nearby moves 2.6 Å, into the empty site, and then has 2 P at 2.25 to 2.28 Å and 1 Se at 2.35 Å. At a charge of −2 the defect has the localised hole. 38% of its orbital is on one P, with 17% in all on two more P nearby. The first P's 3 bonds to In, of 2.51 Å, lengthen by 0.02 Å. The P moves 0.25 Å relative to those neighbours.", "At a charge of −1 it or the atoms near it can rearrange, but the best such structure that was found misses being stable by 0.55 eV where it comes nearest: one Se atom nearby moves 1.4 Å towards the site, and then has 1 P at 2.35 Å and 2 Cd at 2.81 Å.", "These energies put the crystal 11 meV per atom above its competing phases of other formulas, which is within the functional's error, so it is taken as level with them, which narrows the chemical potentials' range or fixes them.", "The following capture's numbers are only for information, and aren't settled, since the energy of one of its two charges isn't. At a charge of 0 the defect can capture a hole from the valence-band top, which frees 0.76 eV. The atoms then move, by 11.2 amu^½ Å in mass-weighted distance, and give 0.33 eV to phonons, so the emission peaks at 0.44 eV. Of that relaxation, 0.03 eV is the correction for the cell's size, mostly for the ions' polarisation beyond it. The motion and its forces are only those within the cell. By the forces that set off that motion, the phonons' mean energy is 15 meV, and so the Huang–Rhys factor is 21. That makes the band 0.17 eV wide at half its height in the cold, and 0.31 eV at 300 K. The two states' parabolas cross 0.15 eV up, which is the classical barrier to capture without light. Any error in HSE06's gap passes into these energies. This capture is at the level (+1/0), 0.76 eV above the valence-band top and 0.48 eV below the conduction-band bottom. That isn't among the levels above, since the state at a charge of 0 misses being stable by 0.22 eV where it comes nearest. In that state, with one unpaired electron and 52% of the atoms' spin on two In and one P, one P atom nearby moves 2.6 Å, into the empty site, and then has 2 P at 2.25 to 2.28 Å and 1 Se at 2.35 Å.", "These further numbers aren't settled. By r²SCAN+rVV10's own states, at +1, 0, −1, −2 and −3, without the trapped one, the metastable (−1/−2) lies 0.08 eV above the valence-band top, and (+1/−2) lies 0.57 eV above the valence-band top.", "With the Fermi level at the conduction-band bottom, Cd on In's site and a distant vacancy of Cd together cost 0.9 eV less, so there this vacancy may turn into such a pair. Whether a charge more positive than −1 is stable isn't known, since that turns on an energy that this method can't give.", "These numbers aren't settled, and are only for information. The charges that came out stable are +1, −2 and −3. With the Fermi level at the valence-band top, the formation energy came out at 2.60 eV at a charge of +1, 3.37 eV at 0 and 4.02 eV or less at −1. A bound isn't a run's energy, but that of the next charge with a weakly bound carrier added. Counted from the valence-band top, the runs put the level (+1/−2) at 0.55 eV.", "The size correction reaches 1.6 eV, so the energy at a charge of −3 is less sure. At a charge of +1 it has in effect become P on In's site beside a vacancy of P. No barrier to that change was calculated, so a plain vacancy may persist, with other levels. Only the nearest neighbours are listed, so longer bonds may be left out.", "The remaining notes are on the crystal's structure and ground state.", "At its size, the gap in r²SCAN+rVV10 is typically 20 to 40% too narrow, by our tests, and can be under half the real one."]}, "run_times": {"this_property": ["Our DFT code, r²SCAN single point, 2 runs (10 atoms): 10 s (49 k-points) and 15 s (196 k-points) on 4 vCPUs.", "Our DFT code, r²SCAN single point with band energies, 2 runs (10 atoms, 121 k-points): 14 s (bands at 3 k-points) and 24 s (bands at 72 k-points) on 4 vCPUs (AMD EPYC).", "Our DFT code, HSE06 single point with band energies (10 atoms, 100 k-points, bands at 1 k-point): 2.1 min on 16 vCPUs (AMD EPYC).", "Our DFT code, r²SCAN single point with band energies (10 atoms, 100 k-points, bands at 4 k-points): 13 s on 4 vCPUs (AMD EPYC).", "Our DFT code, r²SCAN DFPT Γ-point phonons, permittivity and Born charges with their ground state (10 atoms, 121 k-points, 484-point k-mesh for the density and further k-points of its own for the field's response): 2.1 min on 16 vCPUs (AMD EPYC).", "pydefect, finite-size charge corrections, 40 runs: 2 to 5 s each on 4 vCPUs (AMD EPYC), summing to 1.8 min.", "Its runs, timed or not, include those on the perfect crystal, and any on an element, but not those behind its hull of competing phases."]}}